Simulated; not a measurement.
{"formula": "Ni7GaP2", "space_group": "I4/mmm", "property": "relaxed structure and formation energy", "method": {"name": "r²SCAN", "program": "dft", "known_error": "On compounds other than oxides and halides in our tests, it missed measured formation enthalpies by 0.06 eV per atom and volumes by 1.6% on average. Its competing phases and elements may have used any of our builds. Put on one zero, their energies agreed within 0.13 meV per atom in nine of ten, but about one magnetic run in fifty ended in another state."}, "notes": ["A learned potential took the relaxation's first steps, and DFT finished it. No distortion of lower symmetry was looked for, except any that an order of spins or orbitals brings, so the crystal may be unstable against one.", "The hull is built from a list of measured and predicted phases of these elements, in the same method. Most of those were relaxed by a learned potential and then loosely by DFT, which in a few left the potential's cell as it was.", "In our tests the cohesive energies of 22 transition metals missed by 0.4 eV per atom on average, and a compound carries its elements' errors in proportion.", "The states at the Fermi level are averaged over about 0.1 eV.", "A label such as Ni1 counts that element's sites, in the structure's order.", "Our list of phases has no other structure of this formula, so none was compared."], "structure": {"cell": {"a": 3.606, "c": 17.544}, "sites": [["Ni", "2a", 0, 0, 0], ["Ni", "4d", 0, 0.5, 0.25], ["Ni", "8g", 0, 0.5, 0.1007], ["Ga", "2b", 0, 0, 0.5], ["P", "4e", 0, 0, 0.172]], "relaxed_in": "r²SCAN", "before_relaxation": {"source": "a guess, made by putting other elements into another crystal's structure, and relaxing or resizing it with learned potentials", "space_group": "I4/mmm", "cell": {"a": 3.614, "c": 17.475}, "sites": [["Ni", "2a", 0, 0, 0], ["Ni", "4d", 0, 0.5, 0.25], ["Ni", "8g", 0, 0.5, 0.1006], ["Ga", "2b", 0, 0, 0.5], ["P", "4e", 0, 0, 0.1725]]}}, "values": {"formation_energy_eV_per_atom": -0.463, "energy_above_hull_meV_per_atom": 8, "cohesive_energy_eV_per_atom": 4.68, "band_gap_eV": 0.0, "states_at_fermi_level_per_eV_per_atom": 0.49, "unenhanced_sommerfeld_coefficient_mJ_per_K2_per_mol_of_atoms": 1.16, "density_g_per_cm3": 7.9, "volume_Å3_per_atom": 11.4, "magnetic_order": "none", "dimensions_of_bonding": 3, "is_polar": false, "nearest_neighbours_Å": {"Ni–P": 2.19, "Ni–Ga": 2.52, "Ni–Ni": 2.52}, "neighbours": {"Ni1": "8 Ni at 2.52 Å and 4 Ga at 2.55 Å [cuboctahedron]", "Ni2": "4 P at 2.26 Å and 6 Ni (4 at 2.55 and 2 at 2.62 Å) [NiP₄ tetrahedron]", "Ni3": "2 P at 2.19 Å (110° apart), 7 Ni (2 at 2.52, 4 at 2.55 and 1 at 2.62 Å) and 2 Ga at 2.52 Å", "Ga": "12 Ni (8 at 2.52 and 4 at 2.55 Å) [cuboctahedron]", "P": "8 Ni (4 at 2.19 and 4 at 2.26 Å) [PNi₈ cube]"}, "shortest_distances_of_other_pairs_Å": {"Ga–Ga": 3.61}, "lowest_mixture_of_other_formulas": [{"formula": "Ni5GaP", "space_group": "P4/mmm", "share_of_atoms": 0.7, "formation_energy_eV_per_atom": -0.449, "structure_is_by_analogy": true}, {"formula": "Ni2P", "space_group": "Fm-3m", "share_of_atoms": 0.3, "formation_energy_eV_per_atom": -0.524, "structure_is_from": "Alexandria"}], "energy_above_that_mixture_meV_per_atom": 8}, "notes_on_the_results": {"notes": ["Through its 4 P, Ni2 shares edges with 6 Ni, and corners with 16 Ni (Ni–P–Ni 106 to 178°). Through its 2 P, Ni3 shares an edge with 1 Ni, and corners with 12 Ni (Ni–P–Ni 71 to 178°). That count leaves out Ga.", "The formation energy is relative to ferromagnetic fcc Ni, α-Ga and black P (measured enthalpies usually start from red P or else from white P, which lies higher).", "The Ni₂P in the mixture lies 33 meV per atom below a measured form, which is in space group P-62m (COD 1537576).", "The relaxed crystal is itself among the listed phases, one built by analogy with a form of Ni₇SnP₂.", "No lower state came from starting with parallel or opposed spins."]}, "run_times": {"relaxation_and_ground_state": ["The learned potential PET-OMat, first guess at the structure, which DFT may not use (10 atoms): 6 s on 4 vCPUs (Intel Xeon).", "r²SCAN single point, 9 runs: from 8 s (10 atoms, 288 k-points, light settings) to 43 s (20 atoms, 144 k-points, spin-polarised, light settings) on 4 vCPUs (AMD EPYC), summing to 2.6 min.", "r²SCAN single point, 2 runs (20 atoms, spin-polarised, light settings): 15 s (144 k-points) and 24 s (196 k-points) on 16 vCPUs (AMD EPYC).", "r²SCAN relaxation (10 atoms, 400 k-points, 6 steps): 9 s on 16 vCPUs (AMD EPYC).", "r²SCAN single point with band energies (10 atoms, 512 k-points, bands at 184 k-points): 15 s on 16 vCPUs (Intel Xeon).", "Together these used 28 vCPU-minutes."]}}